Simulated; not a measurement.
{"formula": "Zn2Sn2AsP3", "space_group": "C2", "property": "point defect", "of": {"defect": "As vacancy"}, "method": {"name": "DD-RSH-CAM supercell at one k-point, with the atoms held where r²SCAN left them after a search in PBEsol, and corrected for its size", "program": "VASP 6.6.1, with our DFT code for the band gap and the permittivities, and pydefect 0.10.1 for the correction", "known_error": "Seven anion vacancies' levels were 0.2 eV from measured ones on average."}, "notes": ["Charges from +3 to −1 were calculated, in a supercell of 48 atoms whose images lie 10.7 Å apart. There, at one mean-value k-point, away from Γ, VASP relaxed twelve defect structures with PBEsol, and then, with r²SCAN, the best at each charge that the defect held. A relaxation stops, often at its first step in the second functional, once it is predicted to gain under 4 meV more in the first or 8 meV in the second, and that gain is counted. One that runs out of steps may have up to 50 meV left. The size correction (after Kumagai and Oba) uses a static permittivity of 13.2 to 13.7 by axis."], "structure": {"cell": {"a": 12.781, "b": 5.695, "c": 5.71, "beta": 116.55}, "sites": [["Zn", "4c", 0.1293, 0, 0.8695], ["Sn", "4c", 0.1256, 0.512, 0.379], ["As", "2a", 0, 0.229, 0], ["P", "2b", 0, 0.7797, 0.5], ["P", "4c", 0.2501, 0.2582, 0.7693]], "relaxed_in": "r²SCAN", "starting_structure": "a calculated one from the Open Quantum Materials Database"}, "values": {"host_band_gap_eV": 1.46, "stable_charges": [1, 0, -1], "transition_levels": [{"charges": "+1/0", "above_valence_band_eV": 0.67, "below_conduction_band_eV": 0.8}, {"charges": "0/-1", "above_valence_band_eV": 0.93, "below_conduction_band_eV": 0.54}]}, "ground_state": {"method": "r²SCAN", "program": "our DFT code", "energy_above_hull_meV_per_atom": 3, "magnetic_order": "none"}, "notes_on_the_results": {"notes": ["VASP then ran DD-RSH-CAM on three of the defect's structures and on the perfect cell, with the atoms held. Those are the states that were stable in r²SCAN or might become so, and the hybrid hasn't tested any other charge. The valence-band top is the perfect cell's highest level, moved by r²SCAN's step from its k-point to the true top, and the gap of 1.5 eV is DD-RSH-CAM's by our DFT code. These values leave out spin–orbit coupling, which narrows the ground state's gap by 0.04 eV. DD-RSH-CAM's share of exact exchange falls from 100% at short range to 9% at long range, which is the inverse of the crystal's electronic permittivity, and is half way between at 0.4 Å.", "As the Fermi level rises through the gap, the defect's charge goes from +1 to 0, then −1. (+1/0) lies 0.67 eV above the valence-band top and 0.80 eV below the conduction-band bottom. (0/−1) lies 0.93 eV above the valence-band top and 0.54 eV below the conduction-band bottom.", "Counting from the valence-band top, the study from r²SCAN's energies, in HSE06's gap of 1.4 eV, has (+1/0) at 0.59 eV; (0/−1) at 0.89 eV. That puts (+1/0) 0.81 eV and (0/−1) 0.51 eV below HSE06's conduction-band bottom.", "At a charge of +1, its 2 nearest Zn (at first 2.47 Å away) move about 0.35 Å outwards, and its 2 nearest Sn (at first 2.60 Å away) move about 0.3 Å inwards. At a charge of 0, with one unpaired electron and 64% of the atoms' spin on two Sn and two P, its 2 nearest Zn (at first 2.47 Å away) move about 0.35 Å outwards, and its 2 nearest Sn (at first 2.60 Å away) move about 0.35 Å inwards. At a charge of −1, its 2 nearest Zn (at first 2.47 Å away) move about 0.3 Å outwards, and its 2 nearest Sn (at first 2.60 Å away) move about 0.45 Å inwards.", "The remaining notes are on the crystal's structure and ground state.", "At its size, the gap in r²SCAN is typically 20 to 40% too narrow, by our tests, and can be under half the real one."]}, "run_times": {"this_property": ["Our DFT code, r²SCAN DFPT permittivity and Born charges with their ground state (8 atoms, 128 k-points, 9×9×9 k-mesh for the density and further k-points of its own for the field's response): 89 s on 16 vCPUs (AMD EPYC).", "Our DFT code, RPA@r²SCAN dielectric matrix at one q-point with its ground state (8 atoms, 4 k-points, 775 empty bands, 150 eV screening cutoff): 20 s on 16 vCPUs (Intel Xeon).", "Our DFT code, DD-RSH-CAM single point (8 atoms, 75 k-points): 1.8 min on 16 vCPUs (Intel Xeon).", "Our DFT code, DD-RSH-CAM's screened stand-in single point with band energies (8 atoms, 75 k-points, bands at 3 k-points): 2.4 min on 16 vCPUs (Intel Xeon).", "Our DFT code, r²SCAN single point (8 atoms, 48 k-points): 13 s on 4 vCPUs (Intel Xeon Platinum 8488C).", "Our DFT code, HSE06 single point with band energies (8 atoms, 75 k-points, bands at 3 k-points): 86 s on 16 vCPUs (Intel Xeon).", "Our DFT code, r²SCAN single point with band energies (8 atoms, 5×5×5 k-mesh, bands at 4 k-points): 14 s on 4 vCPUs (Intel Xeon).", "Our DFT code, r²SCAN DFPT Γ-point phonons, permittivity and Born charges with their ground state (8 atoms, 128 k-points, 9×9×9 k-mesh for the density and further k-points of its own for the field's response): 2.2 min on 16 vCPUs (AMD EPYC).", "pydefect, finite-size charge corrections, 13 runs: 2 to 3 s each on 4 vCPUs (AMD EPYC), summing to 32 s.", "Its runs, timed or not, include those on the perfect crystal, and the semilocal search for the defect's structures."]}}